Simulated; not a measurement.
{"material": "amorphous Si₃₇Y₃₄Hf₂₉ oxide", "nominal_atomic_percent": {"Hf": 10.25, "O": 64.66, "Si": 13.07, "Y": 12.01}, "how_its_cells_were_made": "The learned potential PET-MAD-S 1.6 cooled 6 melts of about 100 atoms (starting temperature 4400 to 4500 K) at 96 to 99 K/ps, with its pressure corrected to DFT's, to 45% of their starting temperature, and then to 300 K in a few ps. VASP, in r²SCAN+rVV10 without spin, then relaxed each glass's atoms and volume at 0 K. Springs kept the hot anions from pairing. So fast a quench leaves more disorder than a real glass has, and the composition may really crystallise or unmix.", "cell": "Number 2 of 6. One cell's values scatter about the glass's.", "atoms_in_the_cell": {"Hf": 10, "O": 64, "Si": 13, "Y": 12}, "structure": {"method": "A learned potential's quench, last relaxed in r²SCAN+rVV10 by our DFT code.", "cubic_cell_side_angstrom": 10.927, "positions_angstrom": {"Hf": [[4.89, 7.29, 6.93], [9.54, 8.2, 9.32], [6.24, 0.52, 0.49], [10.7, 5.32, 9.31], [3.67, 2.31, 1.77], [9.03, 2.6, 9.94], [2.62, 10.19, 1.61], [7.24, 6.11, 2.73], [10.11, 3.48, 6.3], [3.04, 4.08, 7.2]], "O": [[10.3, 5.45, 5.23], [3.65, 0.08, 7.18], [9.18, 3.2, 4.09], [4.67, 2.64, 3.39], [9.09, 6.16, 2.14], [4.11, 5.35, 8.89], [7.09, 1.96, 4.57], [2.5, 0.93, 2.75], [6.56, 6.31, 7.5], [8.21, 1.52, 8.35], [6.99, 8.0, 1.81], [5.74, 1.0, 9.37], [9.98, 0.14, 3.77], [3.03, 4.29, 2.16], [9.08, 8.98, 0.39], [7.91, 3.56, 1.86], [1.96, 6.1, 4.51], [10.69, 6.97, 10.44], [9.91, 3.69, 8.25], [2.02, 10.49, 5.12], [4.14, 5.62, 6.16], [7.64, 7.37, 10.14], [2.59, 7.37, 9.75], [2.07, 1.86, 0.21], [6.66, 4.6, 4.11], [8.12, 4.07, 6.17], [10.07, 4.13, 10.8], [7.31, 3.87, 10.12], [4.31, 9.0, 2.26], [10.64, 1.34, 9.92], [5.09, 6.65, 3.0], [4.79, 8.2, 8.68], [4.65, 10.45, 4.79], [1.16, 4.17, 6.3], [10.64, 1.93, 1.65], [3.34, 8.47, 6.02], [0.82, 10.57, 0.77], [4.85, 7.46, 0.17], [4.27, 0.56, 0.9], [6.55, 0.18, 6.93], [2.12, 5.01, 10.81], [10.87, 9.48, 8.87], [8.05, 1.43, 0.36], [1.6, 5.4, 8.39], [2.92, 6.86, 1.6], [6.19, 5.27, 0.99], [8.06, 9.91, 5.13], [2.92, 2.68, 8.47], [6.55, 9.66, 10.7], [0.8, 3.65, 3.86], [5.83, 2.58, 7.25], [1.55, 8.85, 2.67], [0.7, 5.76, 1.95], [9.58, 6.52, 8.1], [10.7, 1.63, 6.19], [3.28, 9.69, 10.48], [5.55, 2.68, 0.78], [6.18, 8.64, 6.14], [10.04, 8.41, 3.8], [7.43, 7.22, 4.36], [6.84, 10.88, 2.37], [3.45, 3.11, 5.55], [10.56, 9.6, 5.97], [8.36, 9.32, 7.74]], "Si": [[7.28, 9.71, 6.61], [7.66, 3.45, 4.71], [3.9, 8.3, 10.0], [4.4, 7.46, 1.78], [2.18, 5.46, 1.45], [9.65, 9.73, 4.65], [3.44, 10.12, 5.85], [6.59, 1.42, 8.03], [0.57, 1.21, 0.42], [0.9, 4.96, 4.84], [6.75, 3.76, 0.75], [2.69, 5.8, 9.51], [7.51, 8.52, 0.37]], "Y": [[10.13, 4.19, 2.16], [0.91, 1.33, 4.21], [8.28, 6.34, 6.17], [3.49, 0.85, 9.28], [6.18, 9.17, 3.67], [1.33, 8.34, 4.75], [10.12, 0.09, 7.73], [4.22, 4.71, 4.11], [6.22, 5.84, 9.62], [5.06, 1.62, 5.38], [8.47, 1.37, 2.66], [10.6, 7.81, 1.69]]}}, "density": {"method": "The volume that VASP's r²SCAN+rVV10 gave after the learned potential's quench.", "known_error": "It was 4% from the measured density (root mean square) in 45 oxide glasses and dense films.", "g_per_cm3": 5.4}, "thermal_conductivity": {"method": "Calculated by the harmonic theory of Allen and Feldman, in r²SCAN+rVV10 without spin, by our plane-wave PAW DFT code. That relaxed the cell's atoms again at its volume, to 0.003 eV/Å, and found its force constants by perturbation theory, at 500 eV and Γ. They were interpolated to 4×4×4 wavevectors, with the long-ranged forces of the Born charges. A mode's diffusivity sums its couplings to the others by the heat flux, and we gave that sum's delta function a Gaussian's standard deviation of 1.2 meV, which is four spacings of the lower half of the modes. The modes have Bose–Einstein statistics, and the structure is frozen at every temperature. Anharmonicity, the long free paths of sound waves, any electrons' heat and a film's interfaces are left out.", "known_error": "It usually reads low, and it failed its check on films. For about 55 bulk oxide glasses at room temperature, it gave a median 0.8 of the measured value, and 0.65 to 1.1 for eight in ten. About a quarter of those were measured as diffusivities, which we multiplied by our own heat capacities. For 19 oxide and nitride films the median was 0.8 too, but that range was 0.5 to 1.6, and it predicted the changes between one laboratory's films no better than assuming none. In–Zn and In–Ga–Zn oxides read 0.45 to 0.75, and no oxide of Hf or Zr could be checked. Other temperatures are nearly unchecked, and the cold values can be much lower still, as Si₃N₄'s was at 100 K.", "cautions": ["Some of these results are doubtful; see the notes after them."], "at_300_k_w_per_m_k": 0.722, "along_x_y_and_z_at_300_k_w_per_m_k": [0.716, 0.714, 0.737], "by_temperature_w_per_m_k": {"100 K": 0.399, "150 K": 0.526, "200 K": 0.614, "250 K": 0.677, "300 K": 0.722, "400 K": 0.781, "500 K": 0.816, "600 K": 0.837}, "notes_on_the_results": {"cautions": ["In this cell, some interpolated modes away from Γ are imaginary, and are left out."]}}, "dielectric_response": {"method": "Perturbation theory in r²SCAN+rVV10 by our DFT code, on a shifted 2×2×2 mesh, with the ions' part from the harmonic modes at Γ. One soft mode can dominate that part in a cell.", "known_error": "These weren't themselves checked against measurements. In 356 oxide cells both constants were a median 2% above those of a method in VASP, whose static constant erred by about 25% against measured oxides. That one was 1.6 to 1.8 times too high for five of nine films with much La or Zr, and only 0.4 to 0.6 of the four highest measured constants, those of Nb₂O₅, SrTa₂O₆, LaLuO₃ and a bismuth borate.", "electronic_dielectric_constant": 3.37, "static_dielectric_constant": 13.5, "mean_born_charges_e": {"Hf": 4.69, "O": -2.11, "Si": 3.25, "Y": 3.82}}, "run_times": ["r²SCAN+rVV10 relaxation, perturbation theory with a field and Allen–Feldman sums in our DFT code (99 atoms): 496 s on 16 vCPUs (AMD EPYC)."]}